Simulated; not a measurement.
{"formula": "SrBi2Ta2O9", "space_group": "I4/mmm", "property": "refractive index and optical absorption", "method": {"name": "r²SCAN with spin–orbit coupling, by independent particles, with the shift that would give HSE06's gap without the coupling, and without excitons, local fields or phonons", "program": "dft", "known_error": "In our tests it missed 15 measured gaps of compounds of Tl, Pb or Bi by 0.4 eV on average, mostly too low, and eight refractive indices were 4% too high."}, "notes": ["Each transition is smeared by 0.1 eV, which limits how well an onset is placed.", "The onsets share the error of HSE06's gap. In our tests on 25 oxides of early transition metals to which it gave 2 to 4 eV, HSE06 missed the measured gap, mostly an edge of absorption, by 0.4 eV on average, and was usually too wide.", "The remaining notes are on the crystal's structure and ground state.", "A real form can lie above another if it is made at high pressure or temperature. DFT can also misrank two forms, as r²SCAN puts rutile above anatase, and hcp Co above bcc.", "With spin–orbit coupling a gap in r²SCAN is usually too narrow, so it needn't be nearer the real one than the gap without."], "values": {"refractive_index_at_long_wavelengths": 2.28, "electronic_permittivity": 5.18, "refractive_index_at_589_nm": 2.36, "refractive_index_at_589_nm_by_polarisation": {"across c": 2.38, "along c": 2.31}, "birefringence_at_long_wavelengths": 0.067, "birefringence_at_589_nm": 0.075, "abbe_number": 21, "onset_of_direct_absorption_at_1_per_μm_eV": 3.67, "onset_above_band_gap_eV": 0.51, "onset_of_direct_absorption_at_10_per_μm_eV": 4.3, "direct_absorption_at_589_nm_per_μm": 0, "efficiency_of_an_ideal_solar_cell_0.5_μm_thick_by_direct_absorption_percent": 0.6}, "measured": ["Measured on SrBi2Ta2O9 (Cmc21): electronic permittivity 5.3.", "Measured on SrBi2Ta2O9 (Cmc21): refractive index 2.25 (film, at 1064 nm)."], "structure": {"cell": {"a": 3.905, "c": 24.673}, "sites": [["Sr", "2a", 0, 0, 0], ["Bi", "4e", 0, 0, 0.2005], ["Ta", "4e", 0, 0, 0.4138], ["O", "2b", 0, 0, 0.5], ["O", "4d", 0, 0.5, 0.25], ["O", "4e", 0, 0, 0.3377], ["O", "8g", 0, 0.5, 0.0774]], "relaxed_in": "r²SCAN", "starting_structure": "a calculated one from the Materials Project"}, "ground_state": {"method": "r²SCAN", "program": "dft", "energy_above_hull_meV_per_atom": 21, "magnetic_order": "none"}, "notes_on_the_results": {"notes": ["Every transition is moved up by 0.93 eV, which without the coupling would make the least direct gap 4.12 eV, as in HSE06. The coupling narrows r²SCAN's least direct gap by 0.52 eV, to 2.67 eV, which the shift makes 3.60 eV. It narrows r²SCAN's band gap by 0.43 eV, and the same change turns the 3.59 eV in HSE06 into 3.16 eV.", "Some polarisation reaches 1 per μm at 3.61 eV, and at 3.78 eV all of them do, a spread of 0.17 eV. By axis, it is first reached at 3.78 eV across c and 3.61 eV along c.", "Up to 11 eV, the mean ε₂, smoothed, has peaks of 7.3 at 6.1 eV and 7.6 at 6.9 eV.", "Sunlight (AM1.5G) offers 1.2 mA/cm² above the band gap of 3.16 eV, of which a film 500 nm thick on a mirror, with no reflection at its front, absorbs 0.2 by direct transitions. With only the radiative loss of a perfect absorber with that gap, a film's efficiency would be 0.6%. With so indirect a gap a real film also absorbs with a phonon's help, as silicon does, and could be far more efficient.", "Without the coupling, by the same functional and shift, absorption would reach 1 per μm at 4.26 eV, which is 0.67 eV above its band gap of 3.59 eV; the spread between polarisations would be 0.26 eV; the index at 589 nm would be 2.31; the Abbe number would be 25.8; a film's efficiency would be 0.0%.", "The remaining notes are on the crystal's structure and ground state.", "The crystal lies 21 meV per atom above another structure of this formula, a measured one (COD 1525918) in space group Cmc2_1.", "Without spin–orbit coupling, a wide gap in r²SCAN of an oxide of Bi is typically within about 10% of the measured edge of absorption."]}, "run_times": {"this_property": ["r²SCAN single point (14 atoms, 200 k-points): 12 s on 4 vCPUs (Intel Xeon Platinum 8488C).", "HSE06 single point with band energies (14 atoms, 49 k-points, bands at 4 k-points): 13 s on 16 vCPUs (AMD EPYC).", "r²SCAN+SOC single point with band energies (14 atoms, 49 k-points, with a search for the band edges over many further k-points): 15 s on 16 vCPUs (AMD EPYC).", "r²SCAN+SOC single point with independent-particle optics (14 atoms, 81 k-points, 10,125-point k-mesh for the optics, 114 empty bands): 23 min on 32 vCPUs (AMD EPYC).", "r²SCAN single point with independent-particle optics (14 atoms, 81 k-points, 10,125-point k-mesh for the optics, 57 empty bands): 3.0 min on 16 vCPUs (AMD EPYC).", "r²SCAN single point with independent-particle optics (14 atoms, 100 k-points, 57 empty bands): 2.6 min on 4 vCPUs (AMD EPYC).", "Together these used 14 vCPU-hours."]}}